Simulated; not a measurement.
{"formula": "InAlP2", "space_group": "P-4m2", "property": "a dopant's or impurity's charge states, levels and formation energy", "of": {"defect": "Be on In's site"}, "series": ["Guests on In's site in InAlP2 (P-4m2)", "Be on In's site in different crystals"], "results": {"r²SCAN": {"method": {"name": "r²SCAN supercell at one k-point, searched from several starting structures in PBEsol, corrected for its size, and set against HSE06's band edges, with the energies of the states that are stable or nearly so from a larger supercell of 96 atoms", "program": "VASP 6.6.1 for the supercells and the alignment of the band edges, and our DFT code for the host's permittivities, gap in HSE06 and competing phases, with our own scripts for the search, the relaxations and the size correction", "known_error": "As it's run here, 23 levels of single acceptors were 0.20 eV from measured ones on average, or 48% of their mean depth, and mostly too deep. It gave no value for 1 more, which may be the harder ones. The tests of the method as it's run here weren't blind: the calculation, and our rules for which values count, were refined after results on those cases had been seen, though nothing was fitted to them. With earlier builds and no larger supercell, a blind test missed our pass mark on 15 acceptors, whose depths were 0.20 eV from measured ones on average (75% of the mean depth), and mostly too large. Formation energies were checked only for 8 interstitial 3d metals in Si, and were 0.43 eV (16%) from measured ones on average, and mostly too low.", "formation_energies": "They are VASP's, all lowered by 0.01 eV, which is our DFT code's difference from it on single points at a charge of −1, each with its own elements. That is because VASP's PAW files here are lighter."}, "values": {"host_band_gap_in_HSE06_eV": 2.27, "stable_charges": [0, -1], "transition_levels": [{"charges": "0/-1", "rests_on": "a hydrogen-like model with r²SCAN's band mass", "above_valence_band_eV": 0.06, "below_conduction_band_eV": 2.21, "kind": "shallow acceptor"}], "formation_energy_with_fermi_level_at_valence_band_top_eV": {"+1": 1.56, "0": 1.32, "-1": 1.37}, "formation_energy_with_fermi_level_in_mid_gap_eV": 0.24, "growth_for_these_energies": {"favours_the_defect": "most", "chemical_potentials_from_elements_at_0_K_eV": {"Be": -0.23, "In": -0.27}, "in_equilibrium_with": ["the phases into which the crystal would decompose, in its place", "solid Be₃P₂ (structure by analogy)", "solid InP from the Materials Project", "solid BeP₂ from the Materials Project"]}}, "bader_charges": {"method": "Bader's partition of r²SCAN's density in our DFT code, on VASP's structures and spins, in units of e. They are usually much smaller than formal charges.", "by_the_cell's_charge": {"−1": {"guest": 1.61, "atom_that_it_replaces": 0.97, "nearest_neighbours": [{"element": "P", "count": 4, "mean_charge": -1.83, "in_the_perfect_crystal": -1.59}]}}}, "second_code": {"method": "Our DFT code repeated the stable states in r²SCAN as single points on VASP's structures and spins, with its own PAW files and its own energies of the elements. It then searched each for a lower electronic state, with the spin free and the atoms held. The structures, the band edges, any change in a larger supercell and any hydrogen-like estimate are taken from the first calculation, so those aren't checked.", "formation_energy_from_the_elements_in_mid_gap": {"VASP_eV": 0.29, "dft_eV": 0.28, "difference_as_percent": -3.4}, "search_by_charge": {"−1": "It found no state more than 0.05 eV lower."}}}, "HSE06": {"method": {"name": "HSE06 supercell at one k-point, with the atoms relaxed from where r²SCAN left them after a search in PBEsol, and corrected for its size, with r²SCAN's changes of energy in a larger supercell of 96 atoms", "program": "Our DFT code, after the semilocal runs in VASP 6.6.1, with our own scripts for the search, the relaxations and the size correction", "known_error": "As it's run here, 22 levels of single acceptors were 0.12 eV from measured ones on average, or 29% of their mean depth. It gave no value for 2 more, which may be the harder ones. The tests of the method as it's run here weren't blind: the calculation, and our rules for which values count, were refined after results on those cases had been seen, though nothing was fitted to them."}, "values": {"host_band_gap_eV": 2.27, "stable_charges": [0, -1], "transition_levels": [{"charges": "0/-1", "rests_on": "a hydrogen-like model with r²SCAN's band mass", "above_valence_band_eV": 0.06, "below_conduction_band_eV": 2.21, "kind": "shallow acceptor"}]}}, "DD-RSH-CAM": {"method": {"name": "DD-RSH-CAM supercell at one k-point, with the atoms relaxed from where r²SCAN left them after a search in PBEsol, and corrected for its size, with r²SCAN's changes of energy in a larger supercell of 96 atoms", "program": "Our DFT code, after the semilocal runs in VASP 6.6.1, with our own scripts for the search, the relaxations and the size correction", "known_error": "As it's run here, 20 levels of single acceptors were 0.53 eV from measured ones on average, or 122% of their mean depth, and mostly too deep. We count that as a miss. It gave no value for 4 more, which may be the harder ones. The tests of the method as it's run here weren't blind: the calculation, and our rules for which values count, were refined after results on those cases had been seen, though nothing was fitted to them."}, "values": {"host_band_gap_eV": 2.38, "stable_charges": [0, -1], "transition_levels": [{"charges": "0/-1", "rests_on": "a hydrogen-like model with r²SCAN's band mass", "above_valence_band_eV": 0.06, "below_conduction_band_eV": 2.32, "kind": "shallow acceptor"}]}}}, "agreement": "The functionals r²SCAN, HSE06 and DD-RSH-CAM agree that this defect can turn negative (an acceptor level), and that it is stable at a charge of 0 and −1. A level counts here however deep it is, and needn't dope the crystal. The one level that can be compared is (0/−1): r²SCAN, HSE06 and DD-RSH-CAM make it shallow by the same hydrogen-like model, and differ by under 1% of the gap. These results aren't independent: the hybrids start from r²SCAN's structures and spins, or from each other's, and try no other charge, and r²SCAN takes HSE06's band edges.", "formation_energy_from_the_elements_in_mid_gap": {"about": "The guest comes from its element at 0 K, and any atom that it replaces returns to its own, so no compound limits their chemical potentials. The Fermi level is in the middle of HSE06's gap, and each method has its own lowest charge there. The elements have r²SCAN's structures and magnetic orders in each method, but for weak moments and moves worth under 0.05 eV, and any change that r²SCAN found in a larger supercell is added in each. Unless it's noted otherwise, the r²SCAN and rev-vdW-DF2 values are VASP's, shifted by our DFT code's difference from it on single points in r²SCAN. The HSE06 value comes from the same code and supercells as its levels, with no dispersion forces. The rev-vdW-DF2 value comes from single points in VASP on r²SCAN's structures and spins, at each charge within 0.5 eV of the lowest in r²SCAN. HSE06's and rev-vdW-DF2's formation energies haven't been checked against measurements.", "r²SCAN": {"program": "VASP, shifted towards our DFT code", "charge": -1, "energy_eV": 0.28}, "HSE06": {"program": "our DFT code", "charge": -1, "energy_eV": 0.23, "by_charge_with_fermi_level_at_valence_band_top_eV": {"−1": 1.36}}, "rev-vdW-DF2": {"program": "VASP, shifted towards our DFT code", "charge": -1, "energy_eV": -0.21}, "agreement": {"on_the_sign": "they disagree", "spread_eV": 0.49, "spread_as_percent_of_the_mean_size": 204}}, "explaining_quantities": {"about": "These are for the first supercell, and the charges that came out stable, except those whose energy is only an estimate. Each functional relaxes from the last one's structure, and stops once it's predicted to gain under 8 meV more (16 in r²SCAN, after its first step), so distances may be a few hundredths of an Å off its own minimum, or still the last one's. One k-point can split bonds that should be equal, by as much as 6% for a soft centre in a narrow gap, and so a splitting of that size doesn't show a real distortion. A guest's move off its site may be false too. Orbitals are Kohn–Sham ones at the supercell's one k-point, which misses the band edges, and count from that functional's own valence-band top with no correction for the cell's charge, so they aren't transition levels. The nearest atoms needn't all be bonded.", "host_band_edges_on_r²SCAN's_structure_with_the_mean_potentials_aligned": {"r²SCAN": {"valence_band_top_eV": 0.0, "conduction_band_bottom_eV": 1.92}, "HSE06": {"valence_band_top_eV": -0.27, "conduction_band_bottom_eV": 2.0}}, "host_static_permittivity_in_r²SCAN_principal_values": [10.9, 10.9, 11.0], "r²SCAN": {"moments_and_shares": "within VASP's atomic spheres", "nearest_atoms_of_the_replaced_atom_Å": {"P": [2.54, 2.54, 2.54, 2.54]}, "by_charge": {"-1": {"nearest_atoms_Å": {"P": [2.25, 2.25, 2.25, 2.25]}, "guest_off_its_site_Å": 0.01, "largest_move_of_a_host_atom_Å": 0.29, "the_cell's_moment_μB": 0, "highest_filled_orbital": {"eV": -0.29, "percent_on_the_guest": 2}, "lowest_empty_orbital": {"eV": 2.21, "percent_on_the_guest": 2}}}}, "HSE06": {"moments_and_shares": "Hirshfeld's and Voronoi's, in our DFT code", "nearest_atoms_of_the_replaced_atom_Å": {"P": [2.54, 2.54, 2.54, 2.54]}, "by_charge": {"-1": {"nearest_atoms_Å": {"P": [2.25, 2.25, 2.26, 2.26]}, "guest_off_its_site_Å": 0.01, "largest_move_of_a_host_atom_Å": 0.29, "the_cell's_moment_μB": 0, "highest_filled_orbital": {"eV": -0.32, "percent_on_the_guest": 2}, "lowest_empty_orbital": {"eV": 2.6, "percent_on_the_guest": 2}}}}, "DD-RSH-CAM": {"moments_and_shares": "Hirshfeld's and Voronoi's, in our DFT code", "nearest_atoms_of_the_replaced_atom_Å": {"P": [2.54, 2.54, 2.54, 2.54]}, "by_charge": {"-1": {"nearest_atoms_Å": {"P": [2.25, 2.25, 2.25, 2.26]}, "guest_off_its_site_Å": 0.01, "largest_move_of_a_host_atom_Å": 0.29, "the_cell's_moment_μB": 0, "highest_filled_orbital": {"eV": -0.32, "percent_on_the_guest": 1}, "lowest_empty_orbital": {"eV": 2.72, "percent_on_the_guest": 2}}}}}, "structure": {"host": {"relaxed_in": "r²SCAN", "relaxed_by": "our DFT code", "cell": {"a": 4.016, "c": 5.694}, "sites": [["In", "1a", 0, 0, 0], ["Al", "1c", 0.5, 0.5, 0.5], ["P", "2g", 0, 0.5, 0.2724]], "starting_structure": "a calculated one, made by putting other elements into a structure from the Materials Project or the Crystallography Open Database and relaxing it with the learned potential PET-OMat"}, "defect_in_r²SCAN": {"supercell_vectors_Å": [[-4.016, -8.033, -5.694], [4.016, -8.033, 5.694], [-8.033, 4.016, 5.694]], "the_16_nearest_atoms_from_the_guest_by_charge_Å": {"-1": [["P", -0.01, -1.78, 1.37], ["P", -0.01, 1.79, 1.37], ["P", 1.77, 0.01, -1.39], ["P", -1.78, 0.01, -1.38], ["Al", 1.94, 1.98, 2.77], ["Al", -1.95, -1.97, 2.77], ["Al", 1.95, -1.98, 2.77], ["Al", -1.98, -1.95, -2.78], ["In", -3.93, 0.02, -0.01], ["Al", 1.97, -1.95, -2.78], ["Al", 1.97, 1.96, -2.78], ["In", 3.93, -0.01, -0.05], ["Al", -1.96, 1.98, 2.77], ["Al", -1.97, 1.97, -2.78], ["In", -0.01, -3.95, 0.02], ["In", 0.01, 3.96, 0.03]]}}}, "notes": {"on all the methods": ["Charges from +1 to −1 were calculated, in a supercell of 48 atoms whose images lie 10.6 Å apart. There, at one mean-value k-point, away from Γ, VASP relaxed 26 defect structures with PBEsol, and then, with r²SCAN, the best at each charge that the defect held. A relaxation stops, often at its first step in the second functional, once it is predicted to gain under 4 meV more in the first or 8 meV in the second (16 after its first step), and that gain is counted. One that runs out of steps may have up to 50 meV left. The size correction (after Kumagai and Oba) uses a static permittivity of 10.9 to 11.0 by axis. Of the structures in PBEsol, 16 began from random distortions, at charges of +1 and −1, and eleven of these came to no usable end. Where PBEsol left other forms near the best there, the lowest few were relaxed in r²SCAN too. That stage found no clearly lower state that is counted.", "Only the nearest neighbours are listed, so longer bonds may be left out.", "Every value leaves out spin–orbit coupling, which in r²SCAN narrows the host's gap by 0.05 eV (3%).", "The host was relaxed with its symmetry kept. On a coarser k-mesh that both codes took, VASP's gap with the supercell's PAW files differs from our DFT code's in HSE06 by +0.003 eV (+0.1%), and in DD-RSH-CAM by +0.011 eV (+0.5%).", "DD-RSH-CAM's share of exact exchange comes from the electronic permittivity in r²SCAN, and wasn't made self-consistent. Fitted to the screening in the random-phase approximation on r²SCAN's bands, its inverse range is 1.22 Å⁻¹.", "The search can still miss a lower structure. In 91 settled defects of a random sample, twelve further random starting structures at each charge that they held lowered the least energy at some Fermi level by over 0.1 eV in 11, in r²SCAN's first supercell. The median of those falls was 0.4 eV (17% of the gap), and the largest 1.9 eV. Counting unstable charges too, 27 of 424 states fell by over 0.1 eV. This record's values include no such further random structures.", "To scale any error here, 0.1 eV is 4.4% of this crystal's gap in HSE06. The tests and other runs of ours that the methods' notes cite mostly used earlier builds of the programs."], "on r²SCAN": ["Aligned by the mean electrostatic potential, HSE06's valence-band top lies 0.27 eV below r²SCAN's, and its conduction-band bottom 0.08 eV above r²SCAN's, whose gap is 1.92 eV with the supercell's settings. Unless it is said below, a deep level stays put while those edges move, so its depth changes by that edge's shift.", "With r²SCAN, VASP also relaxed the states that are stable or nearly so in a larger supercell, of 96 atoms whose images lie 13.9 Å apart, and corrected them likewise. That changed their energies by +0.05 eV at +1 and −0.05 eV at −1. The results include those changes, while the structures are the first cell's. Any other charge takes the change of the nearest one that was repeated. Counting from the valence-band top, the first cell alone gave (0/−1) shallow, about 0.057 eV from the valence-band top by a hydrogen-like model.", "The level (0/−1) is shallow: no deeper state of its hole was found by a search that began in PBEsol, and a hydrogen-like model with a calculated band mass of 0.5 free-electron masses binds it by roughly 0.057 eV. No positive state was found to be stable in the gap (though the crossing (+1/−1) lies only 0.09 eV inside the valence band).", "At a charge of −1, it has 4 P at 2.25 Å, where In had 4 P at 2.54 Å.", "At a charge of +1 it or the atoms near it can rearrange, but the best such structure that was found misses being stable by 0.25 eV where it comes nearest: it has 4 P at 2.15 to 2.24 Å, where In had 4 P at 2.54 Å, and lies 0.3 Å off the site, and 2 P atoms have moved 0.8 to 0.9 Å towards the defect's site, and two P have formed a bond of 2.33 Å.", "These energies put the crystal 14 meV per atom above its competing phases of other formulas, which is within the functional's error, so it is taken as level with them, which narrows the chemical potentials' range or fixes them.", "With the Fermi level less than 0.89 eV below the conduction-band bottom its energy is below zero, so it would form until it had pushed the Fermi level back.", "The chemical potentials rest on energies at 0 K in r²SCAN, by our DFT code, of the elements, the host and any competing phases, each relaxed within its symmetry and searched for lower magnetic states in small cells. Those phases were picked from lists of known and predicted crystals by earlier calculations and learned potentials' estimates, so one may have been missed. Unmeasured cells that seem to be only the host with a little of the guest weren't counted."], "on HSE06": ["Our DFT code then relaxed the perfect cell and three of the defect's structures in HSE06, on the same lattice. The perfect cell's atoms hardly moved. The valence-band top and the gap of 2.27 eV are HSE06's by our DFT code for the crystal's own cell, whose atoms were relaxed likewise, but on a k-mesh and with its symmetry kept. That hardly changed the gap.", "At each structure's end our DFT code searched for a lower electronic state, with the net spin free. The atoms were held in that search, so it can miss a state that is lower only once they have moved. For the states that count it found none more than 0.03 eV lower.", "With r²SCAN, VASP also relaxed the states that are stable or nearly so in a larger supercell, of 96 atoms whose images lie 13.9 Å apart, and corrected them likewise. That changed their energies by +0.05 eV at +1 and −0.05 eV at −1. HSE06 wasn't run in that cell, and its energies at those charges are given the same changes. Any other charge takes the change of the nearest one that was repeated.", "As the Fermi level rises through the gap, the defect's charge goes from 0 to −1. (0/−1) is shallow: no deeper state of its hole was found, and a hydrogen-like model with a calculated band mass of 0.5 free-electron masses binds it by roughly 0.057 eV. No positive state was found to be stable in the gap (though the crossing (+1/−1) lies only 0.07 eV inside the valence band).", "Counting from the valence-band top, the study from r²SCAN's energies, in the same gap, has (0/−1) shallow, about 0.057 eV from the valence-band top by a hydrogen-like model.", "At a charge of −1, it has 4 P at 2.26 Å, where In had 4 P at 2.54 Å.", "At a charge of +1 it can rearrange, but the best such structure that was found misses being stable by 0.19 eV where it comes nearest: it has 4 P at 2.15 to 2.24 Å, where In had 4 P at 2.54 Å, and lies 0.3 Å off the site, and 2 P atoms have moved 0.8 to 0.9 Å towards the defect's site, and two P have formed a bond of 2.32 Å.", "The defect's own relaxation in HSE06 gained 0.01 eV at +1, 0.03 eV at 0 and 0.01 eV at −1.", "A shallow level's depth isn't the hybrid's own, since the model takes the mass and permittivity that the study in r²SCAN used."], "on DD-RSH-CAM": ["Our DFT code then relaxed the perfect cell and three of the defect's structures in DD-RSH-CAM, on the same lattice. The perfect cell's atoms moved by up to 0.01 Å, which gained 0.00 eV, and the defect's structures were given the same moves beforehand. The valence-band top and the gap of 2.38 eV are DD-RSH-CAM's by our DFT code for the crystal's own cell, whose atoms were relaxed likewise, but on a k-mesh and with its symmetry kept. That hardly changed the gap. DD-RSH-CAM's share of exact exchange falls from 100% at short range to 12% at long range, which is the inverse of the crystal's electronic permittivity, and is half way between at 0.4 Å.", "At each structure's end our DFT code searched for a lower electronic state, with the net spin free. The atoms were held in that search, so it can miss a state that is lower only once they have moved. For the states that count it found none more than 0.03 eV lower.", "With r²SCAN, VASP also relaxed the states that are stable or nearly so in a larger supercell, of 96 atoms whose images lie 13.9 Å apart, and corrected them likewise. That changed their energies by +0.05 eV at +1 and −0.05 eV at −1. DD-RSH-CAM wasn't run in that cell, and its energies at those charges are given the same changes. Any other charge takes the change of the nearest one that was repeated.", "As the Fermi level rises through the gap, the defect's charge goes from 0 to −1. (0/−1) is shallow: no deeper state of its hole was found, and a hydrogen-like model with a calculated band mass of 0.5 free-electron masses binds it by roughly 0.057 eV. No positive state was found to be stable in the gap (though +1 misses by only 0.05 eV).", "Counting from the valence-band top, the study from r²SCAN's energies, in HSE06's gap of 2.3 eV, has (0/−1) shallow, about 0.057 eV from the valence-band top by a hydrogen-like model.", "At a charge of −1, it has 4 P at 2.25 Å, where In had 4 P at 2.54 Å.", "At a charge of +1 it can rearrange, but the best such structure that was found misses being stable by 0.05 eV where it comes nearest: it has 4 P at 2.15 to 2.24 Å, where In had 4 P at 2.54 Å, and lies 0.3 Å off the site, and 2 P atoms have moved 0.8 to 0.9 Å towards the defect's site, and two P have formed a bond of 2.32 Å.", "The defect's own relaxation in DD-RSH-CAM gained 0.01 eV at +1, 0.02 eV at 0 and 0.00 eV at −1.", "A shallow level's depth isn't the hybrid's own, since the model takes the mass and permittivity that the study in r²SCAN used."]}, "run_times": ["HSE06 single point, with a search for lower states, in our DFT code (48 atoms): 66 s on 8 vCPUs (AMD EPYC).", "HSE06 relaxation, with a search for lower states, in our DFT code, 4 runs (48 atoms): 31 to 332 s each on 8 vCPUs (AMD EPYC, Intel Xeon).", "HSE06 band edges of the host in our DFT code (4 atoms): 3 s on 16 vCPUs (AMD EPYC).", "HSE06 relaxation of the host's own cell in our DFT code (4 atoms): 10 s on 8 vCPUs (Intel Xeon).", "HSE06 band edges of the host in our DFT code (4 atoms): 5 s on 8 vCPUs (AMD EPYC).", "DD-RSH-CAM single point, with a search for lower states, in our DFT code (48 atoms): 85 s on 8 vCPUs (AMD EPYC).", "DD-RSH-CAM relaxation, with a search for lower states, in our DFT code, 4 runs (48 atoms): 56 to 340 s each on 8 vCPUs (AMD EPYC).", "DD-RSH-CAM band edges of the host in our DFT code (4 atoms): 5 s on 16 vCPUs (AMD EPYC).", "DD-RSH-CAM relaxation of the host's own cell in our DFT code (4 atoms): 28 s on 8 vCPUs (Intel Xeon).", "DD-RSH-CAM band edges of the host in our DFT code (4 atoms): 12 s on 8 vCPUs (Intel Xeon).", "HSE06 single point of a reference in our DFT code, 2 runs (1 to 2 atoms): 12 to 15 s each on 8 vCPUs (AMD EPYC).", "r²SCAN single point, with a search for lower states, in our DFT code, 2 runs (48 atoms): 40 to 45 s each on 8 vCPUs (Intel Xeon).", "r²SCAN single point of a reference in our DFT code, 2 runs (1 to 2 atoms): 3 to 4 s each on 8 vCPUs (AMD EPYC)."]}